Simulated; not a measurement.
{"formula": "Mg2GeSe4", "space_group": "Pnma", "property": "lattice thermal conductivity", "of": {"temperature_K": 600}, "method": {"name": "the phonons' Boltzmann equation with three-phonon, four-phonon and isotope scattering, and wave-like tunnelling between branches, on forces from r²SCAN", "program": "The DFT code, phono3py 4.13 and FourPhonon 1.3, with our own scripts for the force constants", "known_error": "In our test of r²SCAN near 300 K on 7 crystals with such strongly damped phonons, it was typically a factor of 1.4 from the measured value, and mostly too low."}, "notes": ["The crystal is taken as perfectly ordered, and any mixing of its elements on one kind of site, as in a solid solution, would usually lower the conductivity, and greatly if their masses differ widely.", "The conductivity is a mean over directions, for the perfect lattice as it is at 0 K, whether or not that survives to this temperature.", "The force constants were fitted to the forces in 50 randomly displaced supercells, with Born charges found by perturbation theory with r²SCAN.", "The strongest bonds set the cubic forces' share, which says little of a loosely held atom.", "The carriers' medians are weighted by the heat that each mode carries, and that of the free path needn't be the product of the other two. These medians follow whichever modes still carry the heat, so more scattering can raise them.", "Branches are counted from the lowest at each wavevector.", "The phonons' mesh has 189 wavevectors, and a listed mode's share of the heat is that of all its equivalent wavevectors together. The modes nearest Γ also stand for the longer waves that the mesh misses, so their shares, and those of the lowest frequencies, depend on the mesh.", "Tunnelling between branches is in the conductivity, and is left out of the shares of the heat and of the medians.", "An element's sites are numbered in the order in which the structure lists them.", "Wavevectors q are in the reciprocal axes of the conventional cell.", "The remaining notes are on the crystal's structure and ground state.", "The gap in r²SCAN is typically 20 to 30% too narrow, by our tests."], "caution": "Some of these results are doubtful; see the notes after them.", "values": {"conductivity_W_per_m_K": 1.4, "conductivity_by_axis_W_per_m_K": {"a": 1.0, "b": 1.4, "c": 1.9}, "isotopically_pure_conductivity_W_per_m_K": 1.5, "conductivity_in_100_nm_grains_W_per_m_K": 1.2, "conductivity_by_axis_within_one_100_nm_grain_W_per_m_K": {"a": 0.88, "b": 1.2, "c": 1.5}, "frequency_below_which_heat_is_carried_in_100_nm_grains_cm-1": {"50%": 48, "90%": 100}, "percent_of_heat_by_the_lowest_three_branches_in_100_nm_grains": 54, "lattice_thermal_diffusivity_mm2_per_s": 0.85, "isochoric_heat_capacity_MJ_per_m3_K": 1.7, "heat_carriers": {"median_free_path_nm": 18, "median_speed_km_per_s": 2.2, "median_lifetime_ps": 7.0, "percent_of_heat_capacity_that_carries_half_the_heat": 0.84}, "frequency_below_which_heat_is_carried_cm-1": {"50%": 42, "90%": 88}, "percent_of_heat_by_frequency_cm-1": {"0 to 40": 44, "40 to 60": 33, "60 to 80": 11, "80 to 100": 4, "100 to 120": 2, "120 to 140": 2, "over 140": 3}, "percent_of_heat_by_branch": {"1": 17, "2": 25, "3": 18, "4": 8, "5": 9, "6": 2, "7 to 84": 21}, "modes_that_carry_the_most_heat": [{"branch": 3, "at": "q = (0, 0, 1/9)", "equivalent_wavevectors": 2, "frequency_cm-1": 30, "speed_km_per_s": 5.1, "lifetime_ps": 30, "percent_of_heat": 6.6}, {"branch": 2, "at": "q = (1/3, 0, 1/9)", "equivalent_wavevectors": 4, "frequency_cm-1": 27, "speed_km_per_s": 2.6, "lifetime_ps": 27, "percent_of_heat": 3.8}, {"branch": 2, "at": "q = (0, 1/7, 1/9)", "equivalent_wavevectors": 4, "frequency_cm-1": 23, "speed_km_per_s": 2.7, "lifetime_ps": 31, "percent_of_heat": 3.5}, {"branch": 3, "at": "q = (0, 1/7, 0)", "equivalent_wavevectors": 2, "frequency_cm-1": 25, "speed_km_per_s": 4.0, "lifetime_ps": 20, "percent_of_heat": 2.9}, {"branch": 2, "at": "q = (1/3, 1/7, 1/9)", "equivalent_wavevectors": 8, "frequency_cm-1": 31, "speed_km_per_s": 2.5, "lifetime_ps": 13, "percent_of_heat": 2.8}, {"branch": 3, "at": "q = (0, 1/7, 1/9)", "equivalent_wavevectors": 4, "frequency_cm-1": 37, "speed_km_per_s": 4.4, "lifetime_ps": 8.3, "percent_of_heat": 2.5}, {"branch": 5, "at": "q = (1/3, 1/7, 1/9)", "equivalent_wavevectors": 8, "frequency_cm-1": 48, "speed_km_per_s": 3.7, "lifetime_ps": 5.5, "percent_of_heat": 2.5}, {"branch": 5, "at": "q = (1/3, 1/7, 0)", "equivalent_wavevectors": 4, "frequency_cm-1": 42, "speed_km_per_s": 3.5, "lifetime_ps": 7.8, "percent_of_heat": 1.9}], "heat_capacity_weighted_anharmonic_linewidth_percent_of_frequency": 5.8, "cubic_forces_at_classical_thermal_displacements_percent_of_harmonic": 26, "four_phonon_percent_of_heat_carrying_phonons_scattering": 11, "tunnelling_percent_of_conductivity": 21}, "structure": {"cell": {"a": 13.503, "b": 7.856, "c": 6.341}, "sites": [["Mg", "4a", 0, 0, 0], ["Mg", "4c", 0.2312, 0.25, 0.4968], ["Ge", "4c", 0.4116, 0.25, 0.9108], ["Se", "4c", 0.0709, 0.25, 0.748], ["Se", "4c", 0.4073, 0.25, 0.2787], ["Se", "8d", 0.168, 0.5157, 0.2458]], "relaxed_in": "r²SCAN", "starting_structure": "a calculated one from the Materials Project"}, "ground_state": {"method": "r²SCAN", "program": "dft", "energy_above_hull_meV_per_atom": 0, "magnetic_order": "none"}, "notes_on_the_results": {"notes": ["The conductivity would be 10% higher without four-phonon scattering, and unchanged in the relaxation-time approximation.", "Our own correction for the longest sound waves, which phono3py's mesh samples poorly, gives 11% of the conductivity.", "The grains' walls are taken to scatter every phonon. The conductivity in grains includes 0.30 W/(m K) of tunnelling, which was calculated again with the walls' scattering added to the modes' widths. The values by axis within one grain include tunnelling.", "Tunnelling isn't calculated again for the mean values without four-phonon scattering and with one isotope of each element, but is held at 0.30 W/(m K).", "By the fitted force constants, the lowest optical mode at Γ is 42 cm⁻¹, moving the atoms mostly along b, with 75% of its kinetic energy on Se (31% on Se1 and 24% on Se2) and 15% on Ge; and the lowest mode of the waves that double the cell, at q = (1/2, 0, 0), is 26 cm⁻¹, moving the atoms mostly along b, with 73% of its kinetic energy on Se (33% on Se3 and 21% on Se1), 17% on Ge and 11% on Mg. Under 40 cm⁻¹ the fit can be off by tens of cm⁻¹, and can hide a weak instability. A mode can be low because its atoms are heavy, so these shares needn't show which atom is held most loosely.", "At 600 K its phonons are strongly damped. Heat then also shifts their frequencies, which is left out, and can change the value by a third or more.", "A separate calculation of its harmonic spectrum, by frozen waves, found no imaginary mode at its own wavevectors.", "The remaining notes are on the crystal's structure and ground state.", "Learned potentials relaxed some other structures of this formula and put them higher, and DFT didn't calculate them, so one may still be lower."]}, "run_times": {"this_property": ["Drawing of randomly displaced supercells: 2 s on 4 vCPUs (AMD EPYC).", "r²SCAN single point, 54 runs: from 16 s (84 atoms, 3 k-points) to 78 s (112 atoms, 6 k-points) on 16 vCPUs, summing to 32 min.", "r²SCAN DFPT permittivity and Born charges with their ground state (28 atoms, 24 k-points, further k-points of its own for the field's response): 1.8 min on 16 vCPUs (AMD EPYC).", "phono3py and FourPhonon, phonon Boltzmann transport with three-phonon scattering and randomly sampled four-phonon processes, after a fit of force constants to given forces (28 atoms, 189 three-phonon q-points): 5.9 min on 16 vCPUs (Intel Xeon).", "Together these used 11 vCPU-hours."]}}